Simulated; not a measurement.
{"formula": "Sb2Te2Se", "space_group": "R-3m", "property": "relaxed structure and ground state", "method": {"name": "r²SCAN+D4", "program": "dft", "in_general": "The crystal is relaxed with density functional theory in a plane-wave PAW code, using r²SCAN+D4, with spin. That is r²SCAN, a meta-GGA functional, with the D4 correction for dispersion forces. DFT starts from a learned potential's guess (PET-MAD or PET-OMat) where that lies near the starting structure, and from the starting structure too where the guess goes far. A few collinear magnetic orders are tried wherever a moment survives, and the relaxation keeps the starting symmetry unless such an order lowers it. All this is at 0 K, for perfectly ordered crystals, without zero-point energy, spin–orbit coupling or a Hubbard U. D4 adds an attraction between pairs of atoms, whose strength goes by their elements, their numbers of neighbours and their estimated charges, and a term for triples. For many elements the pairs' strength can change abruptly with the number of neighbours, which put steps of up to 40 meV per atom in the energies of their measured crystals as we scaled the cells. Such steps turned up with Be, Na, Mg, K, Ca, Cr, Mn, Fe, Co, Ni, Rb, Sr, Tc, Ru, Pd, In, Sn, Cs, Ba, Eu, Re, Os, Tl and Pb, though seldom with some of them. Smaller ones, of up to about 7 meV per atom, also turned up with some of the other elements, most often Mo and W.", "caveats": ["Spin–orbit coupling, which is left out, may narrow or close this gap. In our tests on 257 tellurides, pooled over methods from PBE and r²SCAN to hybrids and G₀W₀, it took 0.2 eV off the gap in the median, and up to 0.6."]}, "structure": {"cell": {"a": 4.202, "c": 30.705}, "sites": [["Sb", "6c", 0, 0, 0.3916], ["Te", "6c", 0, 0, 0.2189], ["Se", "3a", 0, 0, 0]], "relaxed_in": "r²SCAN+D4", "starting_structure": "a measured one from the Crystallography Open Database", "before_relaxation": {"space_group": "R-3m", "cell": {"a": 4.188, "c": 29.937}, "sites": [["Sb", "6c", 0, 0, 0.3942], ["Te", "6c", 0, 0, 0.2146], ["Se", "3a", 0, 0, 0]]}}, "values": {"volume_Å3_per_atom": 31.3, "density_g_per_cm3": 6.13, "formation_energy_eV_per_atom": -0.194, "band_gap_eV": 0.25, "least_direct_gap_eV": 0.25, "magnetic_order": "none"}, "measured": ["Measured at 302 K: a = 4.188 Å and c = 29.937 Å (Anderson and Krause, Acta Crystallographica B, 1974; COD 9007591). The relaxed volume is 3.2% larger. In the measured cell, the relaxed fractional coordinates put every atom within 0.13 Å of its measured place."], "notes_on_the_results": {"notes": ["Relaxed Sb₂Te₂Se: space group R-3m, 5 atoms in the primitive cell, 31.30 Å³ per atom, 6.13 g/cm³", "Neighbours: Sb has 3 Te at 2.98 Å and 3 Se at 3.01 Å [SbTe₃Se₃ octahedron]. Te has 3 Sb at 2.98 Å. Se has 6 Sb at 3.01 Å.", "The strongest bonds, judged by their lengths, form layers, and the shortest contact between those is Te–Te at 4.02 Å.", "DFT ends in this structure both from the starting structure and from a learned potential's guess.", "Formation energy: −0.194 eV per atom, from rhombohedral Sb (space group R-3m), trigonal Te (space group P3_121) and trigonal Se (space group P3_121).", "Magnetism: no moments survive from a start with parallel spins.", "Band gap (r²SCAN+D4): 0.25 eV, direct, at Γ. Spin–orbit coupling, which is left out, may narrow or close this gap. In our tests on 257 tellurides, pooled over methods from PBE and r²SCAN to hybrids and G₀W₀, it took 0.2 eV off the gap in the median, and up to 0.6."]}, "run_times": {"this_calculation": ["r²SCAN+D4 single point, 4 runs (5 atoms): from 4 s (100 k-points, spin-polarised, light settings) to 5 s (100 k-points, spin-polarised) on 4 vCPUs, summing to 18 s.", "r²SCAN+D4 relaxation, 4 runs (5 atoms): from 4 s (100 k-points, 3 steps) to 49 s (338 k-points, 6 steps) on 4 vCPUs, summing to 85 s.", "r²SCAN+D4 single point with band energies (5 atoms, 169 k-points, bands at 88 k-points): 6 s on 16 vCPUs (AMD EPYC).", "r²SCAN+D4 single point with band energies, 2 runs (5 atoms, 169 k-points, bands at 3 k-points): 4 to 7 s each on 4 vCPUs.", "Together these used 9.2 vCPU-minutes."]}}